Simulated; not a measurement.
{"formula": "CoGaAl", "space_group": "Pnma", "property": "orbital make-up of the electronic states", "method": {"name": "r²SCAN, with Löwdin's projections of the states", "program": "our DFT code", "known_error": "In our tests on 61 crystals, our DFT code and VASP agreed within 0.05 eV on a centre and 1 point on a share nine times in ten, but another choice of orbitals often changes a share by 10 to 60% of itself, and typically moves a centre by 0.1 eV, or by 0.3 for an early metal's d and 0.7 for a metal's p."}, "notes": ["Our DFT code projects the states on free atoms' orbitals, made orthogonal by Löwdin's method, and our own script averages over energy, so counts and shares are approximate.", "A shell's centre is the mean energy of the middle 80% of its filled states, over all its element's atoms, and its marks are the means around their 10% and 90% points. Its count includes its share of the bonds, so a formally empty shell has one too.", "Energies are from the Fermi level, and states are counted down to −12 eV, or −17 for Ga 4s, Ga 4p and Al 3p. A shell may have gaps between its marks, so its centre is a mean and needn't be a level. Weight in a distant band can pull a mark far out, and the centre too.", "Densities of states are of both spins, and are converged to about 5%, except beside narrow peaks and in dips. Those at the Fermi level are averaged over about 0.1 eV, so beside a steep edge they take in its tail.", "The rest of the states lies in shells that aren't named, such as most elements' outer s, or in no orbital, as between the atoms. Most metals' empty p shells aren't projected on, so their neighbours' counts and shares take in part of that weight.", "The remaining notes are on the crystal's structure and ground state.", "r²SCAN puts the magnetic metals Cr, Fe and Co too low in energy beside many of their compounds, so one that has been made can seem unstable, most of all where that element is among its competing phases."], "structure": {"cell": {"a": 7.764, "b": 4.02, "c": 5.644}, "sites": [["Co", "4c", 0.1134, 0.25, 0.0012], ["Ga", "4c", 0.3608, 0.25, 0.2532], ["Al", "4c", 0.3571, 0.25, 0.7427]], "relaxed_in": "r²SCAN", "starting_structure": "a calculated one from the Alexandria database"}, "values": {"filled_shells": {"Co 3d": {"electrons_per_atom": 8.1, "centre_eV": -1.69, "lower_mark_eV": -3.5, "upper_mark_eV": -0.6}, "Ga 4s": {"electrons_per_atom": 1.1, "centre_eV": -6.92, "lower_mark_eV": -9.6, "upper_mark_eV": -3.5}, "Ga 4p": {"electrons_per_atom": 2.2, "centre_eV": -3.54, "lower_mark_eV": -7.4, "upper_mark_eV": -0.9}, "Al 3p": {"electrons_per_atom": 2.0, "centre_eV": -3.87, "lower_mark_eV": -8.5, "upper_mark_eV": -0.9}}, "states_at_the_fermi_level_per_eV_per_atom": 0.44, "mean_states_per_eV_per_atom_in_ranges_from_the_fermi_level": {"−1.5 to 0 eV": 1.06, "−0.3 to 0 eV": 0.6, "0 to 0.3 eV": 0.37, "0 to 1.5 eV": 0.36}, "shares_at_the_fermi_level_percent": {"Co 3d": 60, "Ga 4p": 17, "Al 3p": 14, "Ga 4s": 2, "the rest": 6}, "states_at_the_fermi_level_per_eV_per_atom_of_its_element": {"Co 3d": 0.78, "Ga 4s": 0.029, "Ga 4p": 0.23, "Al 3p": 0.19}}, "ground_state": {"method": "r²SCAN", "program": "our DFT code", "energy_above_hull_meV_per_atom": 95, "magnetic_order": "none"}, "notes_on_the_results": {"notes": ["Within 1.5 eV of the Fermi level the density of states, per eV and atom and averaged over about 0.1 eV, is highest (1.82) at −0.95 eV. It stays above half of that from −1.63 to −0.73 eV, which reaches beyond those 1.5 eV. Within 1.5 eV of the Fermi level it is lowest (0.28) at +0.50 eV."]}, "run_times": {"this_property": ["Our DFT code, r²SCAN single point with density of states (12 atoms, 315 k-points, 1,728-point k-mesh for the density of states): 24 s on 16 vCPUs (AMD EPYC)."]}}